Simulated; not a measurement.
{"formula": "V3BrCl7", "space_group": "Cm", "property": "magnetocrystalline anisotropy and orbital moments", "method": {"name": "r²SCAN with spin–orbit coupling, by second variation with a local stand-in for r²SCAN's exchange–correlation kernel in the spins' response", "program": "dft", "known_error": "On insulators with first-row d³ or high-spin d⁵ ions in our tests, it missed the measured anisotropy by up to 0.35 meV per magnetic atom."}, "notes": ["These values belong to the calculated collinear order, which may well not be the real one, and another order would have others.", "The finest k-mesh has 1,440 points, with 145 empty bands and a smearing of 0.1 eV.", "An element's sites are numbered as they come in the structure.", "The remaining notes are on the crystal's structure and ground state.", "In our tests on five chlorides and bromides, the gap in r²SCAN with a U was up to 1.5 eV too narrow.", "r²SCAN+U+rVV10 can choose the wrong magnetic order, or give one to a crystal that really has none."], "caution": "Some of these results are doubtful; see the notes after them.", "values": {"anisotropy_constant_MJ_per_m3": null}, "structure": {"cell": {"a": 12.439, "b": 7.142, "c": 8.415, "beta": 136.46}, "sites": [["V", "2a", 0, 0, 0], ["V", "4b", 0.248, 0.2484, -0.0001], ["Br", "2a", 0.6984, 0, 0.7289], ["Cl", "2a", 0.2125, 0, 0.7753], ["Cl", "2a", 0.2857, 0, 0.2437], ["Cl", "2a", 0.7842, 0, 0.2236], ["Cl", "4b", 0.0151, 0.2408, 0.221], ["Cl", "4b", 0.4809, 0.2589, 0.7762]], "relaxed_in": "r²SCAN+U+rVV10 (U = 1 eV on V)", "starting_structure": "a calculated one from the Alexandria database"}, "ground_state": {"method": "r²SCAN+U+rVV10", "program": "dft", "energy_above_hull_meV_per_atom": 12, "magnetic_order": "ferromagnetic", "kind_of_order_is_decided_in_this_method": false}, "notes_on_the_results": {"notes": ["None of the figures below is given as a value, since r²SCAN loses the gap that the crystal has in its ground state.", "Spin–orbit coupling is added to the collinear state by second variation. In r²SCAN the spin moments within atomic spheres are V1 2.18, V2 1.92, Cl5 −0.03 μB. This calculation leaves out the U, so its moments and gap differ from the ground state's. The net spin moment gives μ₀M = 0.32 T.", "The easiest direction comes out as [301]. Spins along b cost 0.0221 meV per magnetic atom more, and along [0.40 0 1], the hardest, 0.0540. The barrier between the first two is K = 0.041 MJ/m³, to within about 0.012 from the k-points and their smearing.", "Orbital moments within atomic spheres, in second variation, with the spins along [301] and then along b, and positive where parallel to the atom's spin: V1 −0.025 and −0.031; V2 −0.031 and −0.024 μB.", "The remaining notes are on the crystal's structure and ground state.", "The magnetic order is undecided, since the lowest states are too close to rank with confidence."]}, "run_times": {"this_property": ["r²SCAN single point with force-theorem magnetic anisotropy, 3 runs (11 atoms, spin-polarised): from 78 s (4×4×4 k-mesh) to 12 min (180 k-points, 1,440-point k-mesh for the non-self-consistent bands) on 16 vCPUs (Intel Xeon), summing to 17 min.", "pymatgen, Ewald sums of magnetic dipoles: 1 s on 4 vCPUs (AMD EPYC).", "Together these used 4.5 vCPU-hours."]}}